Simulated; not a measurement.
{"formula": "CaMgTi2O6", "space_group": "R3", "property": "electric field gradients and quadrupole couplings", "method": {"name": "r²SCAN", "program": "dft", "known_error": "In our tests on 74 crystals, 83 quadrupole couplings of various elements lay typically 10% from the measured ones, and within 25% four times in five, though small ones can be far off."}, "notes": ["The gradients are for atoms at rest. Vzz is the tensor's principal value of largest size. A coupling is the size of eQVzz/h, for the isotope's tabulated quadrupole moment Q (Stone, IAEA, INDC(NDS)-0833, 2021). A site's number counts its element's sites in the structure's order.", "The remaining notes are on the crystal's structure and ground state.", "In a wide-gap oxide of Ti, V, Nb, Ta, Mo or W, the gap in r²SCAN is typically 0 to 15% below the measured edge of absorption, by our tests."], "structure": {"cell": {"a": 5.182, "c": 14.279}, "sites": [["Ca", "3a", 0, 0, 0], ["Mg", "3a", 0, 0, 0.2767], ["Ti", "3a", 0, 0, 0.487], ["Ti", "3a", 0, 0, 0.7812], ["O", "9b", 0.0156, 0.4181, 0.0527], ["O", "9b", 0.0248, 0.6805, 0.5417]], "relaxed_in": "r²SCAN", "starting_structure": "a calculated one, made by putting other elements into a structure from the Materials Project or the Crystallography Open Database and relaxing it with the learned potential PET-OMat"}, "values": {"sites": {"Ca": {"Vzz_1e21_V_per_m2": 2.36, "asymmetry": 0.0, "isotope": "43Ca", "quadrupole_coupling_size_MHz": 2.33, "highest_NQR_line_MHz": 0.499}, "Mg": {"Vzz_1e21_V_per_m2": -0.015, "asymmetry": 0.0, "isotope": "25Mg", "quadrupole_coupling_size_MHz": 0.071, "highest_NQR_line_MHz": 0.021}, "Ti1": {"Vzz_1e21_V_per_m2": 2.64, "asymmetry": 0.0, "Vzz_axis": "along c", "isotope": "49Ti", "quadrupole_coupling_size_MHz": 15.8, "highest_NQR_line_MHz": 3.38}, "Ti2": {"Vzz_1e21_V_per_m2": 1.85, "asymmetry": 0.0, "Vzz_axis": "along c", "isotope": "49Ti", "quadrupole_coupling_size_MHz": 11.1, "highest_NQR_line_MHz": 2.37}, "O1": {"Vzz_1e21_V_per_m2": -1.3, "asymmetry": 0.6, "isotope": "17O", "quadrupole_coupling_size_MHz": 0.803, "highest_NQR_line_MHz": 0.227}, "O2": {"Vzz_1e21_V_per_m2": -1.52, "asymmetry": 0.6, "isotope": "17O", "quadrupole_coupling_size_MHz": 0.943, "highest_NQR_line_MHz": 0.267}}}, "ground_state": {"method": "r²SCAN", "program": "dft", "energy_above_hull_meV_per_atom": 33, "magnetic_order": "none"}, "run_times": {"this_property": ["r²SCAN single point with electric field gradients (10 atoms, 7×7×7 k-mesh): 13 s on 4 vCPUs (AMD EPYC)."]}}